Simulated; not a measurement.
{"formula": "Ru2NbAl", "space_group": "Fm-3m", "property": "effective masses", "method": {"name": "HSE06 with spin–orbit coupling and without phonons, as the bare bands' conductivity masses, averaged over each edge's carriers at 300 K", "program": "dft"}, "caution": "Some of these results are doubtful; see the notes after them.", "values": {"electron_mass_mₑ": 0.19, "electron_density_of_states_mass_mₑ": 0.39, "effective_density_of_conduction_states_at_300_K_per_cm3": 6.2e+18, "hole_mass_mₑ": 0.37, "hole_density_of_states_mass_mₑ": 0.51, "effective_density_of_valence_states_at_300_K_per_cm3": 9.1e+18}, "structure": {"cell": {"a": 6.154}, "sites": [["Ru", "8c", 0.25, 0.25, 0.25], ["Nb", "4a", 0, 0, 0], ["Al", "4b", 0.5, 0.5, 0.5]], "relaxed_in": "r²SCAN", "starting_structure": "a measured one from the Crystallography Open Database"}, "ground_state": {"method": "r²SCAN", "program": "dft", "energy_above_hull_meV_per_atom": 0, "magnetic_order": "none"}, "notes_on_the_results": {"notes": ["Electrons at 300 K, from the DFT code's levels in HSE06, with spin–orbit coupling. The sums are on a k-mesh of 157,216 points, which is filled where there are carriers. HSE06's levels were found at 56 distinct points, and give a gap of 0.19 eV. The electrons lie in three valleys at X.", "Over all their valleys, the conductivity mass is 0.19 mₑ in all directions. The density-of-states mass is 0.39 mₑ, and so the complexity factor is 3.0, which is that mass over the conductivity mass's harmonic mean in all three directions, both unrounded, to the power 3/2. Among the calculated states within 0.1 eV of the edge, the next band lies at least 0.88 eV higher at the same wavevector.", "The least direct gap is only 0.34 eV. Light masses often go nearly as that gap, and then share HSE06's error in it. Their mean at 300 K can be well above the mass at the edge itself.", "Holes at 300 K, from the DFT code's levels in HSE06, with spin–orbit coupling. The sums are on a k-mesh of 55,296 points, which is filled where there are carriers. HSE06's levels were found at 53 distinct points, and give a gap of 0.19 eV. The holes lie in one valley at Γ. Another maximum is 0.15 eV further from the gap, in three valleys at X.", "Over all their valleys, the conductivity mass is 0.37 mₑ in all directions. The density-of-states mass is 0.51 mₑ, and so the complexity factor is 1.6, which is that mass over the conductivity mass's harmonic mean in all three directions, both unrounded, to the power 3/2. Among the calculated states within 0.1 eV of the edge and the valleys within 0.2 eV, the next band lies at least 0.02 eV lower at the same wavevector.", "HSE06 can misplace one valley against another by 0.1 eV. The assured values, the least that are left with any one moved that far, though none beyond 0.2 eV is moved towards the edge, are 0.51 mₑ for the density-of-states mass and 1.6 for the complexity factor. With such a move either way, of the farther valleys too, or with none, the conductivity mass is estimated at 0.34 to 0.37 mₑ."], "on_the_method": {"known_error": "We have no test on so narrow a gap, and in our tests on 15 crystals without moments and with gaps over 1 eV, HSE06's electron masses were typically 10% from the measured ones, while holes' are less sure."}}, "run_times": {"this_property": ["HSE06 single point with band energies, 3 runs (4 atoms, 6×6×6 k-mesh): from 11 s (bands at 1 k-point) to 14 s (bands at 3 k-points) on 16 vCPUs (AMD EPYC), summing to 38 s.", "r²SCAN single point with band energies, 2 runs (4 atoms, 5×5×5 k-mesh): 3 s (bands at 42 k-points) and 3 s (bands at 41 k-points) on 4 vCPUs (Intel Xeon).", "HSE06+SOC single point with band energies, 21 runs (4 atoms, 5×5×5 k-mesh): from 33 s (bands at 1 k-point) to 3.4 min (bands at 13 k-points) on 16 vCPUs, summing to 29 min.", "Together these used 7.9 vCPU-hours."]}}